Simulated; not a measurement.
{"formula": "K2NiVSe4", "space_group": "Fddd", "property": "refractive index and optical absorption", "method": {"name": "r²SCAN+rVV10 by independent particles, moved to HSE06's gap, without excitons, local fields, phonons or spin–orbit coupling", "program": "dft", "known_error": "We have no test on magnets, and in our tests on 54 other crystals with direct gaps over 1.2 eV, it missed the refractive index measured below the gap by 3% on average."}, "notes": ["HSE06 can open a false gap in a magnetic chalcogenide, pnictide or intermetallic compound of V, Cr, Fe, Co or Ni that is really a metal, or make a real gap far too wide: in one of our tests three times the measured one.", "The onsets share the error of HSE06's gap. In our tests on 44 magnetic insulators of 3d metals, HSE06 missed the measured gap, mostly an edge of absorption, by 0.7 eV on average, and was usually too wide.", "Coordinates of k are in the reciprocal axes of the conventional cell.", "The remaining notes are on the crystal's structure and ground state.", "r²SCAN's large moments can open a gap in a chalcogenide or pnictide of Fe, Co or Ni that is really a metal, as FeSe is, though a real gap may also be over twice as wide.", "r²SCAN+rVV10 can choose the wrong magnetic order, or give one to a crystal that really has none."], "caution": "Some of these results are doubtful; see the notes after them.", "structure": {"origin_choice": 2, "cell": {"a": 5.508, "b": 13.255, "c": 23.218}, "sites": [["K", "16g", 0.125, 0.125, 0.3039], ["Ni", "8a", 0.125, 0.125, 0.125], ["V", "8b", 0.125, 0.125, 0.625], ["Se", "32h", 0.1195, 0.273, 0.8194]], "relaxed_in": "r²SCAN+rVV10", "starting_structure": "a calculated one from the Alexandria database"}, "values": {"refractive_index_at_long_wavelengths": 2.59, "electronic_permittivity": 6.7, "refractive_index_at_589_nm": 2.54, "refractive_index_at_589_nm_by_polarisation": {"along a": 2.72, "along b": 2.51, "along c": 2.55}, "birefringence_at_long_wavelengths": 0.321, "birefringence_at_589_nm": 0.212, "abbe_number": null, "onset_of_direct_absorption_at_1_per_μm_eV": 1.83, "onset_above_band_gap_eV": 0.26, "onset_of_direct_absorption_at_10_per_μm_eV": 1.86, "direct_absorption_at_589_nm_per_μm": 20, "efficiency_of_an_ideal_solar_cell_0.5_μm_thick_by_direct_absorption_percent": 21.8}, "ground_state": {"method": "r²SCAN+rVV10", "program": "dft", "energy_above_hull_meV_per_atom": 5, "magnetic_order": "antiferromagnetic"}, "notes_on_the_results": {"notes": ["Every transition is moved up by 1.31 eV, which makes the least direct gap 1.83 eV, as in HSE06. The band gap in HSE06 is 1.57 eV, and without phonons nothing is absorbed between the two.", "The transition across r²SCAN+rVV10's least direct gap, at the zone-boundary point k = (0, 0, 1), is forbidden or nearly so: its Kane energy 2|p|²/m is under 0.01 eV. The first transition at that point whose mean Kane energy is 1 eV or more lies 1.34 eV higher. But absorption is strong just above that gap, so the transition across the least direct gap doesn't describe the edge.", "The polarisations' onsets lie close together: their spread, from where one reaches 1 per μm to where all do, is 0.01 eV.", "Up to 9 eV, the mean ε₂, smoothed by 0.1 eV, has 5 peaks, of which the lowest in energy and the most prominent are 4.5 at 2.0 eV, 5.1 at 2.6 eV, 7.5 at 3.4 eV and 4.7 at 5.9 eV.", "Light of 589 nm lies above the direct gap, so the index there is the real part of a complex one, which we haven't tested and which can change fast with the wavelength. The mean index doesn't rise from 656 nm to 486, where it is 3.56 and 2.98, so it has no Abbe number.", "Sunlight (AM1.5G) offers 26.4 mA/cm² above the band gap of 1.57 eV, of which a film 500 nm thick on a mirror, with no reflection at its front, absorbs 18.7 by direct transitions. With only the radiative loss of a perfect absorber with that gap, a film's efficiency would be 21.8%. That is as uncertain as the absorption near the edge.", "The shift exceeds the gap that it corrects, so the strength of the absorption near the edge is uncertain. Where that absorption is strong, the index is uncertain too, even at long wavelengths. In a magnet one shift for all transitions is crude, and those within an ion's own shell, which colour many such crystals, are missing."]}, "run_times": {"this_property": ["HSE06 single point with band energies (16 atoms, 24 k-points, bands at 2 k-points, spin-polarised): 4.1 min on 16 vCPUs (Intel Xeon).", "r²SCAN+rVV10 single point with independent-particle optics (16 atoms, 120 k-points, 210 bands, k·p interpolation between the k-points, spin-polarised): 4.1 min on 16 vCPUs (Intel Xeon).", "r²SCAN+rVV10 single point with independent-particle optics (16 atoms, 120 k-points, 1 k-point for the optics, 45 empty bands, spin-polarised): 3.4 min on 16 vCPUs (Intel Xeon).", "Together these used 3.1 vCPU-hours."]}}